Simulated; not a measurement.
{"formula": "Hf3ZrNi2", "space_group": "Fmm2", "property": "orbital make-up of the electronic states", "method": {"name": "r²SCAN, with Löwdin's projections of the states", "program": "our DFT code", "known_error": "In our tests on 61 crystals, our DFT code and VASP agreed within 0.05 eV on a centre and 1 point on a share nine times in ten, but another choice of orbitals often changes a share by 10 to 60% of itself, and typically moves a centre by 0.1 eV, or by 0.3 for an early metal's d and 0.7 for a metal's p."}, "notes": ["Our DFT code projects the states on free atoms' orbitals, made orthogonal by Löwdin's method, and our own script averages over energy, so counts and shares are approximate.", "A shell's centre is the mean energy of the middle 80% of its filled states, over all its element's atoms, and its marks are the means around their 10% and 90% points. Its count includes its share of the bonds, so a formally empty shell has one too.", "Energies are from the Fermi level, and states are counted down to −12 eV, or −17 for Hf 5d and Zr 4d. A shell may have gaps between its marks, so its centre is a mean and needn't be a level. Weight in a distant band can pull a mark far out, and the centre too.", "Densities of states are of both spins, and are converged to about 5%, except beside narrow peaks and in dips. Those at the Fermi level are averaged over about 0.1 eV, so beside a steep edge they take in its tail.", "The rest of the states lies in shells that aren't named, such as most elements' outer s, or in no orbital, as between the atoms. Most metals' empty p shells aren't projected on, so their neighbours' counts and shares take in part of that weight.", "These states are calculated without spin–orbit coupling, which would split Hf 5d."], "values": {"filled_shells": {"Hf 5d": {"electrons_per_atom": 3.1, "centre_eV": -1.73, "lower_mark_eV": -3.9, "upper_mark_eV": -0.2}, "Zr 4d": {"electrons_per_atom": 3.2, "centre_eV": -1.64, "lower_mark_eV": -3.9, "upper_mark_eV": -0.3}, "Ni 3d": {"electrons_per_atom": 8.8, "centre_eV": -2.42, "lower_mark_eV": -3.4, "upper_mark_eV": -1.3}}, "states_at_the_fermi_level_per_eV_per_atom": 0.74, "mean_states_per_eV_per_atom_in_ranges_from_the_fermi_level": {"−1.5 to 0 eV": 1.02, "−0.3 to 0 eV": 1.2, "0 to 0.3 eV": 0.72, "0 to 1.5 eV": 0.94}, "shares_at_the_fermi_level_percent": {"Hf 5d": 55, "Zr 4d": 16, "Ni 3d": 14, "the rest": 15}, "states_at_the_fermi_level_per_eV_per_atom_of_its_element": {"Hf 5d": 0.8, "Zr 4d": 0.72, "Ni 3d": 0.31}}, "structure": {"cell": {"a": 5.217, "b": 9.274, "c": 8.86}, "sites": [["Hf", "4a", 0, 0, 0], ["Hf", "8c", 0, 0.162, 0.3324], ["Zr", "4a", 0, 0, 0.6669], ["Ni", "8b", 0.25, 0.25, 0.0814]], "relaxed_in": "r²SCAN", "starting_structure": "a calculated one from the Open Quantum Materials Database"}, "ground_state": {"method": "r²SCAN", "program": "our DFT code", "energy_above_hull_meV_per_atom": 26, "magnetic_order": "none"}, "notes_on_the_results": {"notes": ["Within 1.5 eV of the Fermi level the density of states, per eV and atom and averaged over about 0.1 eV, is highest (1.59) at −0.45 eV. It stays above half of that from −0.93 to −0.03 eV. Within 1.5 eV of the Fermi level it is lowest (0.53) at −1.10 eV."]}, "run_times": {"this_property": ["Our DFT code, r²SCAN single point with density of states (6 atoms, 9×9×9 k-mesh, 16×16×16 k-mesh for the density of states): 36 s on 16 vCPUs (AMD EPYC)."]}}